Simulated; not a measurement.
{"formula": "Ca2NiIn3", "space_group": "Pmm2", "property": "optical response and colour of a metal", "method": {"name": "r²SCAN", "program": "dft", "known_error": "In our tests on 21 metals, its reflectance near 633 nm missed the measured one by 4 percentage points in the median, but by 19 to 28 in copper, TiN and AuAl₂, and in an earlier test by 38 in VN."}, "notes": ["The spectrum is that of independent particles, without local fields or spin–orbit coupling. The free electrons' damping isn't calculated, but taken as 0.1 eV. The transitions between bands are smeared by 0.1 eV, and their lifetimes, which would smooth peaks and dips, are left out.", "A reflectance is a flat surface's at normal incidence, and the colour is that of its mirror reflection in daylight. They and ε are means over polarisations. The film is free-standing and has that mean ε, and the sunlight is AM1.5G. The sphere is far smaller than the wavelength, and a value for a range is a mean over photon energy.", "The lowest plasmon is taken as the first energy at which ε₁ rises through zero with an ε₂ under 2, or under 5 if that zero is sharp. The strongest peak of energy loss can lie far higher."], "values": {"unscreened_plasma_energy_of_free_electrons_eV": 4.79, "least_unscreened_plasma_energy_over_polarisations_eV": 3.88, "polarisation_of_plasmon_and_onset": "along a", "lowest_plasmon_eV": 3.08, "interband_onset_eV": null, "width_of_clear_window_above_plasmon_eV": 0.0, "reflectance_percent": {"450 nm": 49, "550 nm": 65, "633 nm": 62, "650 nm": 62}, "permittivity_at_633_nm": {"ε1": -7.2, "ε2": 20}, "interband_ε2": {"0.5 eV": 42, "0.75 eV": 37, "1 eV": 18, "1.25 eV": 16, "1.5 eV": 22, "2 eV": 19, "3 eV": 8.5, "5 eV": 5.2}, "plasmonic_quality_−ε1/ε2_at_633_nm": 0.36, "colour_CIELAB": {"L*": 84, "a*": -6, "b*": 12, "C*": 13}, "sunlight_absorbed_by_an_opaque_piece_percent": 38, "daylight_through_a_10_nm_film_percent": 29, "width_of_hyperbolic_range_eV": 0.0, "absorption_of_a_small_sphere_in_water_um2_per_um3": {"400 to 700 nm": 28, "700 to 1350 nm": 6.2}, "mean_interband_ε2_from_800_to_2500_nm": 26}, "structure": {"cell": {"a": 3.761, "b": 4.701, "c": 8.338}, "sites": [["Ca", "1a", 0, 0, 0], ["Ca", "1b", 0, 0.5, 0.4534], ["Ni", "1c", 0.5, 0, 0.2966], ["In", "1c", 0.5, 0, 0.6091], ["In", "1d", 0.5, 0.5, 0.1545], ["In", "1d", 0.5, 0.5, 0.805]], "relaxed_in": "r²SCAN", "starting_structure": "a calculated one from the Alexandria database"}, "ground_state": {"method": "r²SCAN", "program": "dft", "energy_above_hull_meV_per_atom": 101, "magnetic_order": "none"}, "notes_on_the_results": {"notes": ["The free electrons' plasma energy is 4.79 eV (6.0 along a, 4.2 along b and 3.9 along c). The plasmon is given for light polarised along a, where the crystal conducts best. With the transitions between bands, the lowest plasmon lies at 3.08 eV, where that polarisation's ε₁ rises through zero and ε₂, with the free electrons' part, is 2.5. With such a loss a zero counts only if its width is under a fifth of its energy, and this one's width is 0.34 eV. By axis, the lowest plasmons are: 3.08 eV along a, none under 8 eV (a zero at 1.38 eV is too damped) along b and none under 8 eV (a zero at 1.21 eV is too damped) along c.", "Up to 8 eV, the mean ε₂ of the transitions between bands has local peaks of 23 at 1.5 eV and 10 at 3.4 eV. For light polarised along a, the ε₂ of the transitions between bands is already over 1 at 0.3 eV, the lowest energy that is looked at, so no onset is given. It is over 1 at the plasmon, so no clear window, in which it would stay under 1, opens there.", "Between 0.5 and 5 eV, a small sphere of it in water absorbs with its most prominent peak at 2.77 eV, where its cross-section for each volume is 52 μm² per μm³ and ε is −3.4 + 3.1i for the polarisation that absorbs most. By 5 eV that cross-section has risen further, to 96. The sphere's plasmon needs ε₁ near −3.5 and a small ε₂.", "From 1.21 eV to 1.81 eV, ε₁ is negative for one polarisation and positive for another, and that is the widest of several such stretches. But to count as hyperbolic it has to be larger in size than ε₂ in both, and no such range is 0.05 eV wide. Within that stretch it comes nearest at 1.32 eV, where ε is −11 + 17i along a, −2.0 + 18i along b and 9.9 + 22i along c."]}, "run_times": {"this_property": ["r²SCAN single point with independent-particle optics (6 atoms, 392 k-points, 196-point k-mesh for the optics, 98 bands, k·p interpolation between the k-points): 2.0 min on 4 vCPUs (Intel Xeon)."]}}